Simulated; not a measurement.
{"formula": "CsCaTiBr6", "space_group": "C2", "property": "orbital make-up of the electronic states", "method": {"name": "r²SCAN+U+rVV10 (U = 1.4 eV on Ti), with Löwdin's projections of the states", "program": "our DFT code", "known_error": "In our tests on eleven compounds of Cr to Ni, VASP's U, which acts on other orbitals than our DFT code's, gave the d states 1 to 9 points more of the valence edge, in one made the lowest empty state another band's, and moved the d states' centre up by up to 0.4 eV and the anion's p down by up to 0.6 in the five where those were compared, while another choice of orbitals often changes a share by 10 to 60% of itself."}, "notes": ["Our DFT code projects the states on free atoms' orbitals, made orthogonal by Löwdin's method, and our own script averages over energy, so counts and shares are approximate.", "A shell's centre is the mean energy of the middle 80% of its filled states, over all its element's atoms, and its marks are the means around their 10% and 90% points. Its count includes its share of the bonds, so a formally empty shell has one too.", "Energies are from the valence-band top, and states are counted down to −17 eV. A shell may have gaps between its marks, so its centre is a mean and needn't be a level. Weight in a distant band can pull a mark far out, and the centre too.", "The U lowers the filled states of the shell that it acts on and raises the empty ones, so these figures depend on its size.", "The shares of the highest filled and the lowest empty state are means over any states that are degenerate with them. Those within 0.3 eV can differ, since a flatter band nearby can outweigh that state.", "The rest of the states lies in shells that aren't named, such as most elements' outer s, or in no orbital, as between the atoms. Most metals' empty p shells aren't projected on, so their neighbours' counts and shares take in part of that weight.", "The empty d shell of Ca is projected on for the shares, and not for the counts.", "The empty d shell of Cs isn't projected on, so the other atoms' shares take in part of that weight.", "The d shell of Ca is wide enough to take in part of the neighbours' states, so its weight in the filled states can be too high.", "These states are calculated without spin–orbit coupling, which would split Br 4p and Cs 5p.", "The remaining notes are on the crystal's structure and ground state.", "The crystal's structure is within 0.1 Å of space group P312.", "In our tests on five chlorides and bromides, the gap in r²SCAN with a U was up to 1.5 eV too narrow.", "r²SCAN+U+rVV10 can choose the wrong magnetic order, or give one to a crystal that really has none.", "A U can give moments to a compound with one d electron that really has none, as it does the metal SrVO₃, and VO₂, whose ions really pair.", "With a U, an order of the d orbitals can distort a crystal far more than it really does."], "caution": "The crystal's structure or ground state is in some doubt; see the notes after the results.", "values": {"filled_shells": {"Cs 5p": {"electrons_per_atom": 6.0, "centre_eV": -7.57, "lower_mark_eV": -7.6, "upper_mark_eV": -7.5}, "Ti 3d": {"electrons_per_atom": 2.4, "centre_eV": -2.1, "lower_mark_eV": null, "upper_mark_eV": -0.1}, "Br 4p": {"electrons_per_atom": 5.6, "centre_eV": -2.28, "lower_mark_eV": -3.4, "upper_mark_eV": -1.3}}, "shares_within_0.3_eV_of_the_valence_band_top_percent": {"Ti 3d": 72, "Br 4p": 26, "Ca 3d": 1, "the rest": 1}, "shares_within_0.3_eV_of_the_conduction_band_bottom_percent": {"Ti 3d": 87, "Br 4p": 10, "Ca 3d": 1, "the rest": 2}, "shares_of_the_highest_filled_state_percent": {"Ti 3d": 69, "Br 4p": 29, "Ca 3d": 1, "the rest": 1}, "shares_of_the_lowest_empty_state_percent": {"Ti 3d": 85, "Br 4p": 10, "Ca 3d": 1, "the rest": 4}, "other_spins_edge_below_the_valence_band_top_eV": 1.18, "other_spins_edge_above_the_conduction_band_bottom_eV": 0.68, "top_and_bottom_have_opposite_spins": false}, "structure": {"cell": {"a": 7.116, "b": 12.206, "c": 7.987, "beta": 90.39}, "sites": [["Cs", "2a", 0, 0, 0], ["Ca", "2b", 0, 0.6682, 0.5], ["Ti", "2b", 0, 0.3324, 0.5], ["Br", "4c", 0.1369, 0.4863, 0.6924], ["Br", "4c", 0.1623, 0.1903, 0.6933], ["Br", "4c", 0.2033, 0.8263, 0.6932]], "relaxed_in": "r²SCAN+U+rVV10 (U = 1.4 eV on Ti)", "starting_structure": "a calculated one from the Alexandria database"}, "ground_state": {"method": "r²SCAN+U+rVV10", "program": "our DFT code", "energy_above_hull_meV_per_atom": 55, "magnetic_order": "ferromagnetic", "kind_of_order_is_decided_in_this_method": false}, "notes_on_the_results": {"notes": ["Part of Ti 3d lies far down, among the s bands, which pull its lower mark down to −5.2 eV, so that isn't given as a value.", "The highest energy at which Cs 5p holds most of the states is −7.51 eV, and the next band begins 3.40 eV above that.", "The remaining notes are on the crystal's structure and ground state.", "The crystal's relaxation began in space group P312 with 9 atoms in the primitive cell, and didn't keep that symmetry.", "The magnetic order is undecided, since the lowest states are too close to rank with confidence. The spins lie 7.1 Å or more apart and hardly couple, so they would be paramagnetic at all but the lowest temperatures.", "The electrons with a U may settle in several states, and this is the lowest that a search found in this cell."]}, "run_times": {"this_property": ["Our DFT code, r²SCAN+U+rVV10 single point with density of states, 2 runs (9 atoms, 4×4×4 k-mesh, 567-point k-mesh for the density of states, spin-polarised): 1.7 to 2.3 min each on 16 vCPUs (Intel Xeon).", "Of these, the runs added for the analysis of the shells (methods run: r²SCAN+U+rVV10) used 37 vCPU-minutes.", "Of these, the runs added for the analysis of the band edges (methods run: r²SCAN+U+rVV10) used 27 vCPU-minutes.", "A calculation may also rest on runs that weren't added for it."]}}